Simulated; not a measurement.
{"formula": "RbK2AcI6", "space_group": "R3", "property": "orbital make-up of the electronic states", "method": {"name": "r²SCAN+rVV10, with Löwdin's projections of the states", "program": "our DFT code", "known_error": "In our tests on 61 crystals, our DFT code and VASP agreed within 0.05 eV on a centre and 1 point on a share nine times in ten, but another choice of orbitals often changes a share by 10 to 60% of itself, and typically moves a centre by 0.1 eV, or by 0.3 for an early metal's d and 0.7 for a metal's p."}, "notes": ["Our DFT code projects the states on free atoms' orbitals, made orthogonal by Löwdin's method, and our own script averages over energy, so counts and shares are approximate.", "A shell's centre is the mean energy of the middle 80% of its filled states, over all its element's atoms, and its marks are the means around their 10% and 90% points. Its count includes its share of the bonds, so a formally empty shell has one too.", "Energies are from the valence-band top, and states are counted down to −12 eV, or −17 for Rb 4p, K 3p, Ac 6d and I 5p. A shell may have gaps between its marks, so its centre is a mean and needn't be a level. Weight in a distant band can pull a mark far out, and the centre too.", "The shares of the highest filled and the lowest empty state are means over any states that are degenerate with them. Those within 0.3 eV can differ, since a flatter band nearby can outweigh that state.", "The rest of the states lies in shells that aren't named, such as most elements' outer s, or in no orbital, as between the atoms. Most metals' empty p shells aren't projected on, so their neighbours' counts and shares take in part of that weight.", "The d shell of Ac is wide enough to take in part of the neighbours' states, so its weight in the filled states can be too high.", "The f shell of Ac is empty in the free atom, so its count is mixed in from other states, and its weight in the filled states depends much on the projection.", "These states are calculated without spin–orbit coupling, which would split I 5p and Rb 4p.", "The remaining notes are on the crystal's structure and ground state.", "The gap of a halide in r²SCAN+rVV10 is typically 25 to 35% too narrow, by our tests.", "With spin–orbit coupling a gap in r²SCAN+rVV10 is usually too narrow, so it needn't be nearer the real one than the gap without."], "values": {"filled_shells": {"Rb 4p": {"electrons_per_atom": 6.0, "centre_eV": -9.46, "lower_mark_eV": -9.6, "upper_mark_eV": -9.4}, "K 3p": {"electrons_per_atom": 6.0, "centre_eV": -12.31, "lower_mark_eV": -12.4, "upper_mark_eV": -12.2}, "Ac 6d": {"electrons_per_atom": 1.7, "centre_eV": null, "lower_mark_eV": null, "upper_mark_eV": -0.7}, "Ac 5f": {"electrons_per_atom": 0.5, "centre_eV": -1.25, "lower_mark_eV": -9.6, "upper_mark_eV": -0.2}, "I 5p": {"electrons_per_atom": 5.5, "centre_eV": -0.67, "lower_mark_eV": -1.4, "upper_mark_eV": -0.1}}, "shares_within_0.3_eV_of_the_valence_band_top_percent": {"I 5p": 97, "Ac 5f": 1, "the rest": 1}, "shares_within_0.3_eV_of_the_conduction_band_bottom_percent": {"Ac 6d": 77, "I 5p": 9, "the rest": 13}, "shares_of_the_highest_filled_state_percent": {"I 5p": 95, "Ac 5f": 3, "the rest": 1}, "shares_of_the_lowest_empty_state_percent": {"Ac 6d": 76, "I 5p": 7, "the rest": 16}}, "structure": {"cell": {"a": 8.782, "c": 22.731}, "sites": [["Rb", "3a", 0, 0, 0], ["K", "3a", 0, 0, 0.2019], ["K", "3a", 0, 0, 0.7178], ["Ac", "3a", 0, 0, 0.5154], ["I", "9b", 0.0363, 0.334, 0.1063], ["I", "9b", 0.0573, 0.6888, 0.2739]], "relaxed_in": "r²SCAN+rVV10", "starting_structure": "a calculated one from the Alexandria database"}, "ground_state": {"method": "r²SCAN+rVV10", "program": "our DFT code", "energy_above_hull_meV_per_atom": 73, "magnetic_order": "none"}, "notes_on_the_results": {"notes": ["Part of Ac 6d lies far down, among the s bands, which pull its lower mark down to −10.8 eV, and can pull its centre too, which comes out at −2.28 eV, so neither is given as a value.", "The highest energy at which Rb 4p holds most of the states is −9.41 eV, and the next band begins 7.60 eV above that. The highest energy at which K 3p holds most of the states is −12.21 eV, and the next band begins 1.15 eV above that."]}, "run_times": {"this_property": ["Our DFT code, r²SCAN+rVV10 single point with density of states (10 atoms, 4×4×4 k-mesh, 8×8×8 k-mesh for the density of states): 2.2 min on 16 vCPUs (Intel Xeon)."]}}